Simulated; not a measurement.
{"material": "amorphous Ge₃₁As₂₂S₂₆Se₂₁", "nominal_atomic_percent": {"As": 22.0, "Ge": 31.0, "S": 26.0, "Se": 21.0}, "how_its_cells_were_made": "A learned potential (a NEP) cooled 6 melts of about 100 atoms (starting temperature 1200 K) at 0.7 K/ps, under 0.3 GPa, and another, PET-MAD, annealed them. VASP, in r²SCAN+rVV10 without spin, then relaxed each glass's atoms and volume at 0 K. The melts were cooled under a load, which was chosen to bring six trial glasses near their measured densities. So fast a quench leaves more disorder than a real glass has, and the composition may really crystallise or unmix.", "cell": "Number 1 of 6. One cell's values scatter about the glass's.", "atoms_in_the_cell": {"As": 22, "Ge": 31, "S": 26, "Se": 21}, "structure": {"method": "A learned potential's quench, last relaxed in r²SCAN+rVV10 by our DFT code.", "cubic_cell_side_angstrom": 13.809, "positions_angstrom": {"As": [[7.9, 13.05, 2.71], [5.87, 10.97, 4.54], [4.92, 2.44, 9.12], [4.68, 4.75, 0.1], [10.79, 3.33, 2.06], [3.84, 11.46, 5.88], [10.64, 5.59, 5.66], [4.47, 13.74, 3.2], [7.14, 0.07, 0.52], [7.94, 1.6, 3.61], [2.84, 1.68, 3.69], [2.26, 4.98, 13.6], [7.66, 2.42, 1.26], [10.46, 1.6, 3.75], [1.34, 3.13, 1.14], [13.44, 10.58, 8.55], [11.71, 12.33, 8.08], [4.63, 0.38, 0.8], [2.85, 11.9, 3.59], [3.77, 0.29, 8.72], [7.33, 1.83, 9.63], [4.59, 0.02, 6.38]], "Ge": [[10.36, 13.36, 2.36], [13.16, 0.11, 0.31], [10.93, 9.85, 2.09], [11.74, 2.88, 7.94], [2.71, 3.83, 11.47], [5.41, 12.61, 9.72], [13.01, 6.81, 13.75], [6.85, 6.57, 1.81], [6.33, 8.61, 4.99], [11.56, 9.65, 12.79], [7.88, 4.49, 8.22], [11.42, 3.92, 10.8], [13.58, 9.05, 5.61], [10.78, 7.25, 2.31], [8.25, 12.48, 7.75], [3.69, 9.33, 11.09], [4.38, 6.48, 9.05], [12.36, 12.02, 3.26], [5.2, 2.72, 1.51], [13.17, 3.99, 2.55], [1.62, 7.03, 3.04], [4.63, 5.79, 6.64], [9.85, 5.22, 3.38], [13.81, 2.25, 13.1], [9.85, 7.29, 10.4], [0.78, 11.3, 11.6], [8.87, 6.55, 7.13], [1.27, 5.78, 5.22], [6.52, 7.25, 11.89], [13.02, 0.4, 9.42], [11.23, 11.71, 5.63]], "S": [[2.8, 4.56, 6.32], [4.14, 8.72, 9.0], [4.42, 7.43, 5.11], [1.24, 11.96, 9.47], [7.94, 0.9, 7.62], [2.66, 1.07, 5.86], [0.6, 10.92, 6.53], [4.59, 8.02, 12.68], [11.35, 9.38, 5.62], [10.75, 6.5, 0.22], [4.68, 6.25, 1.81], [7.62, 4.94, 3.15], [7.64, 6.21, 13.53], [13.15, 6.31, 2.45], [10.45, 7.66, 8.33], [8.95, 12.06, 5.67], [12.19, 3.8, 12.86], [7.64, 8.41, 6.76], [0.87, 9.09, 3.68], [13.3, 1.49, 7.33], [4.47, 3.29, 3.56], [6.39, 11.29, 8.16], [4.59, 2.59, 11.38], [6.12, 5.69, 10.24], [9.69, 9.91, 0.05], [1.53, 9.18, 11.73]], "Se": [[1.14, 2.03, 11.06], [7.05, 13.7, 11.01], [1.3, 12.56, 13.51], [6.32, 4.22, 6.28], [9.87, 3.44, 6.52], [12.01, 7.92, 11.18], [8.02, 8.77, 10.86], [13.69, 0.37, 2.59], [13.75, 3.75, 4.84], [10.84, 13.56, 0.0], [0.28, 7.17, 6.93], [4.46, 11.49, 11.61], [9.34, 5.03, 11.03], [7.56, 8.57, 2.83], [4.43, 10.28, 2.72], [12.7, 4.76, 9.03], [9.8, 11.66, 9.32], [10.73, 1.79, 9.89], [12.23, 11.49, 11.42], [13.1, 9.38, 0.75], [2.34, 5.62, 9.92]]}}, "density": {"method": "The volume that VASP's r²SCAN+rVV10 gave after the learned potential's quench.", "known_error": "It was about 4% under the measured density in 32 chalcogenide glasses and films.", "g_per_cm3": 4.03}, "thermal_conductivity": {"method": "Calculated by the harmonic theory of Allen and Feldman, in r²SCAN+rVV10 without spin, by our plane-wave PAW DFT code. That relaxed the cell's atoms again at its volume, to 0.003 eV/Å, and found its force constants by perturbation theory, at 300 eV and Γ. They were interpolated to 4×4×4 wavevectors, with the long-ranged forces of the Born charges. A mode's diffusivity sums its couplings to the others by the heat flux, and we gave that sum's delta function a Gaussian's standard deviation of 0.5 meV, which is four spacings of the lower half of the modes. The modes have Bose–Einstein statistics, and the structure is frozen at every temperature. Anharmonicity, the long free paths of sound waves, any electrons' heat and a film's interfaces are left out.", "known_error": "It usually reads low, and it failed its check on changes. For about 35 chalcogenide glasses and films at room temperature, it gave a median of about 0.75 of the measured value, and 0.6 to 1.15 for eight in ten. Most bulk selenides read about 0.7, as did Ge₂Sb₂Te₅, the best-measured film, while one laboratory's films and two Te-rich glasses mostly read high. It followed the changes among bulk Ge–Ga–Se glasses, but among like tellurides it did worse than assuming none. Other temperatures are unchecked, and many such glasses soften or crystallise below 600 K.", "at_300_k_w_per_m_k": 0.194, "along_x_y_and_z_at_300_k_w_per_m_k": [0.193, 0.195, 0.196], "by_temperature_w_per_m_k": {"100 K": 0.168, "150 K": 0.183, "200 K": 0.189, "250 K": 0.192, "300 K": 0.194, "400 K": 0.197, "500 K": 0.198, "600 K": 0.198}}, "dielectric_response": {"method": "Perturbation theory in r²SCAN+rVV10 by our DFT code, on one shifted k-point, with the ions' part from the harmonic modes at Γ. One soft mode can dominate that part in a cell.", "known_error": "These weren't checked against measurements, and defect levels in a quenched cell's gap can inflate them. In 99 chalcogenide cells the electronic constant was a median 6% above that of a method in VASP, and the static one 9%. In this cell, the program warned that the k-points may be too few for this response.", "electronic_dielectric_constant": 8.7, "static_dielectric_constant": 12.8, "mean_born_charges_e": {"As": 0.23, "Ge": 2.29, "S": -1.76, "Se": -1.45}}, "run_times": ["r²SCAN+rVV10 relaxation, perturbation theory with a field and Allen–Feldman sums in our DFT code (100 atoms): 682 s on 16 vCPUs (AMD EPYC)."]}